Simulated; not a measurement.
{"material": "Sr(111) on RuO₂(110) (rutile structure)", "family": "metal films on ceramics with which they would react", "design": {"metal": "Sr(111)", "substrate": "RuO2(110)"}, "interface": "Sr(111) on RuO₂(110) (rutile structure)", "metal_structure": "fcc", "model": "A clean film on a clean face, at 0 K. It is strained to a common cell with at least six of its atoms to a layer, and never to a smaller one or a multiple of that, even where the two lattices match, so it usually meets the face at many different sites. The work of adhesion is the work to part them, or twice the metal's surface energy if that is less. The contact angle follows from it by the Young–Dupré equation.", "method": "r²SCAN+rVV10 with PAW at 450 eV, in the DFT code. The learned potential PET-MAD searched for the face's reconstruction and the film's placing, and DFT relaxed the lowest that it found, with the ceramic's lower half held and the film's outer layers rigid. There is no dipole correction. Each material's crystal and surface energy, and an insulator's band edges, were calculated once beforehand, and aren't among this design's timed runs.", "check_against_measurements": {"summary": "This method failed its check. On 45 pairs that would react, changes in the work of adhesion were 1.3 J/m² from those of liquid drops, mostly read at second hand, where 0.45 was allowed and predicting none gives 0.94. Under half of the large changes had the right sign. The drops' works were divided by 0.78, for temperature. A real drop lies on the products of its reaction, while this film lies on the unreacted crystal. The angle was not scored, and the height and any barrier are unchecked.", "properties": {}}, "caution": "Some of these results are doubtful; see the notes after them.", "work_of_adhesion_J_per_m2": 0.86, "work_to_part_J_per_m2": 3.35, "work_to_part_before_sides_relax_J_per_m2": 4.42, "work_to_part_by_PET_MAD_J_per_m2": 3.02, "given_back_as_sides_relax_J_per_m2": {"film": 0.35, "ceramic": 0.73}, "contact_angle_degrees": 0, "metal_surface_energy_J_per_m2": 0.43, "ceramic_surface_energy_mean_of_both_faces_J_per_m2": 1.71, "first_layer_above_highest_ceramic_atom_angstrom": 1.04, "first_layer_to_nearest_ceramic_atom": {"Sr–O": {"least_angstrom": 2.28, "mean_angstrom": 2.33, "film_atoms": 6, "film_atoms_near_the_least": 6, "near_means_within_angstrom": 0.35}, "Sr–Ru": {"least_angstrom": 2.92, "mean_angstrom": 2.96, "film_atoms": 6, "film_atoms_near_the_least": 6, "near_means_within_angstrom": 0.35}}, "in_the_top_angstrom_of_a_cell_of_the_bare_face": "1 O", "area_angstrom2": 98.0, "film_principal_strains": [0.0343, -0.0085], "angle_as_laid_between_film_shortest_in_plane_bond_and_face_shortest_repeat_degrees": 14.3, "k_mesh": [3, 3, 1], "crystals": ["RuO₂ is indexed in P42/mnm, with a = 4.467 Å, c = 3.104 Å, as DFT relaxed it. It started from the Crystallography Open Database's entry 9007541, which PET-MAD relaxed first."], "structure_relaxed_by_PET_MAD": {"cell_angstrom": [[-6.317, -6.208, 0.0], [6.317, -9.311, 0.0], [0.0, 0.0, 31.918]], "elements": ["O", "O", "O", "O", "O", "Ru", "Ru", "Ru", "Ru", "Ru", "Ru", "Ru", "Ru", "Ru", "Ru", "O", "O", "O", "O", "O", "O", "O", "O", "O", "O", "O", "O", "O", "O", "O", "O", "O", "O", "O", "O", "Ru", "Ru", "Ru", "Ru", "Ru", "Ru", "Ru", "Ru", "Ru", "Ru", "O", "O", "O", "O", "O", "O", "O", "O", "O", "O", "O", "O", "O", "O", "O", "O", "O", "O", "O", "O", "Ru", "Ru", "Ru", "Ru", "Ru", "Ru", "Ru", "Ru", "Ru", "Ru", "O", "O", "O", "O", "O", "O", "O", "O", "O", "O", "O", "O", "O", "O", "O", "Sr", "Sr", "Sr", "Sr", "Sr", "Sr", "Sr", "Sr", "Sr", "Sr", "Sr", "Sr", "Sr", "Sr", "Sr", "Sr", "Sr", "Sr", "Sr", "Sr", "Sr", "Sr", "Sr", "Sr"], "positions_angstrom": [[3.157, -6.209, 5.5], [-3.16, -9.313, 5.5], [-3.16, -6.209, 5.5], [-3.16, -3.105, 5.5], [3.157, -9.313, 5.5], [-0.001, -12.417, 6.749], [-0.001, -9.313, 6.749], [-0.001, -6.209, 6.749], [-0.001, -3.105, 6.749], [-0.001, -0.002, 6.749], [3.158, -4.657, 6.582], [-3.16, -7.761, 6.582], [-3.16, -4.657, 6.582], [3.158, -10.864, 6.582], [3.158, -7.761, 6.582], [1.203, -4.657, 6.62], [-5.114, -7.761, 6.62], [1.203, -13.969, 6.62], [1.203, -10.865, 6.62], [1.203, -7.761, 6.62], [-1.205, -10.865, 6.62], [-1.205, -7.761, 6.62], [-1.205, -4.658, 6.62], [-1.205, -1.554, 6.62], [5.112, -7.761, 6.62], [3.158, -6.208, 7.896], [-3.159, -9.312, 7.896], [-3.159, -6.208, 7.896], [-3.159, -3.104, 7.896], [3.158, -9.312, 7.896], [-0.0, -12.416, 8.608], [-0.0, -9.312, 8.608], [-0.0, -6.208, 8.608], [-0.0, -3.104, 8.608], [-0.0, -0.0, 8.608], [3.159, -6.208, 9.824], [-3.159, -9.311, 9.824], [-3.159, -6.208, 9.824], [-3.159, -3.104, 9.824], [3.159, -9.311, 9.824], [-0.0, -10.863, 9.824], [-0.0, -7.76, 9.824], [-0.0, -4.656, 9.824], [-0.0, -1.552, 9.824], [0.0, -13.967, 9.824], [-1.929, -10.863, 9.824], [-1.929, -7.76, 9.824], [-1.929, -4.656, 9.824], [4.388, -10.863, 9.824], [4.388, -7.76, 9.824], [1.929, -4.656, 9.824], [-4.388, -7.76, 9.824], [-4.388, -4.656, 9.824], [1.929, -10.863, 9.824], [1.929, -7.76, 9.824], [0.006, -12.42, 11.056], [0.005, -9.316, 11.027], [-0.002, -6.209, 11.043], [-0.0, -3.098, 11.03], [6.309, -9.308, 11.058], [3.157, -6.238, 11.793], [-3.156, -9.307, 11.776], [-3.152, -6.177, 11.8], [3.152, -12.409, 11.797], [3.172, -9.329, 11.792], [-0.006, -12.422, 12.99], [-0.031, -9.301, 12.95], [0.003, -6.208, 12.944], [0.029, -3.117, 12.952], [6.324, -9.31, 12.996], [3.207, -4.658, 12.989], [-3.208, -7.755, 12.996], [-3.111, -4.638, 13.028], [3.157, -10.868, 13.008], [3.113, -7.785, 13.018], [1.237, -4.664, 13.091], [-5.109, -7.754, 13.051], [1.234, -13.97, 13.171], [1.202, -10.855, 13.067], [1.192, -7.773, 13.06], [-1.208, -10.87, 13.049], [-1.236, -7.752, 13.096], [-1.19, -4.644, 13.073], [-1.204, -1.566, 13.078], [5.083, -7.761, 13.17], [3.067, -6.185, 14.36], [-3.159, -9.314, 14.385], [-3.073, -6.24, 14.393], [-3.283, -3.034, 14.585], [3.273, -9.375, 14.567], [-1.43, -17.393, 15.513], [-1.733, -23.347, 15.554], [1.4, -26.034, 15.496], [-4.406, -20.397, 15.648], [1.762, -20.142, 15.554], [4.388, -23.039, 15.642], [-0.591, -14.944, 19.472], [0.434, -19.049, 19.49], [1.468, -23.181, 19.182], [-3.752, -18.016, 19.5], [-2.724, -22.155, 19.562], [4.699, -20.091, 19.187], [0.204, -12.502, 22.916], [1.257, -16.64, 22.916], [2.31, -20.779, 22.916], [-2.955, -15.606, 22.916], [-1.902, -19.744, 22.916], [-0.849, -23.882, 22.916], [-1.2, -17.33, 26.418], [-0.147, -21.468, 26.418], [0.906, -25.607, 26.418], [-4.359, -20.434, 26.418], [3.011, -18.365, 26.418], [4.064, -22.503, 26.418]]}, "structure_relaxed_by_DFT": {"cell_angstrom": [[-6.317, -6.208, 0.0], [6.317, -9.311, 0.0], [0.0, 0.0, 31.918]], "elements": ["O", "O", "O", "O", "O", "Ru", "Ru", "Ru", "Ru", "Ru", "Ru", "Ru", "Ru", "Ru", "Ru", "O", "O", "O", "O", "O", "O", "O", "O", "O", "O", "O", "O", "O", "O", "O", "O", "O", "O", "O", "O", "Ru", "Ru", "Ru", "Ru", "Ru", "Ru", "Ru", "Ru", "Ru", "Ru", "O", "O", "O", "O", "O", "O", "O", "O", "O", "O", "O", "O", "O", "O", "O", "O", "O", "O", "O", "O", "Ru", "Ru", "Ru", "Ru", "Ru", "Ru", "Ru", "Ru", "Ru", "Ru", "O", "O", "O", "O", "O", "O", "O", "O", "O", "O", "O", "O", "O", "O", "O", "Sr", "Sr", "Sr", "Sr", "Sr", "Sr", "Sr", "Sr", "Sr", "Sr", "Sr", "Sr", "Sr", "Sr", "Sr", "Sr", "Sr", "Sr", "Sr", "Sr", "Sr", "Sr", "Sr", "Sr"], "positions_angstrom": [[3.157, -6.209, 5.5], [-3.16, -9.313, 5.5], [-3.16, -6.209, 5.5], [-3.16, -3.105, 5.5], [3.157, -9.313, 5.5], [-0.001, -12.417, 6.749], [-0.001, -9.313, 6.749], [-0.001, -6.209, 6.749], [-0.001, -3.105, 6.749], [-0.001, -0.002, 6.749], [3.158, -4.657, 6.582], [-3.16, -7.761, 6.582], [-3.16, -4.657, 6.582], [3.158, -10.864, 6.582], [3.158, -7.761, 6.582], [1.203, -4.657, 6.62], [-5.114, -7.761, 6.62], [1.203, -13.969, 6.62], [1.203, -10.865, 6.62], [1.203, -7.761, 6.62], [-1.205, -10.865, 6.62], [-1.205, -7.761, 6.62], [-1.205, -4.658, 6.62], [-1.205, -1.554, 6.62], [5.112, -7.761, 6.62], [3.158, -6.208, 7.896], [-3.159, -9.312, 7.896], [-3.159, -6.208, 7.896], [-3.159, -3.104, 7.896], [3.158, -9.312, 7.896], [-0.0, -12.416, 8.608], [-0.0, -9.312, 8.608], [-0.0, -6.208, 8.608], [-0.0, -3.104, 8.608], [-0.0, -0.0, 8.608], [3.159, -6.208, 9.824], [-3.159, -9.311, 9.824], [-3.159, -6.208, 9.824], [-3.159, -3.104, 9.824], [3.159, -9.311, 9.824], [0.0, -10.863, 9.824], [0.0, -7.76, 9.824], [0.0, -4.656, 9.824], [0.0, -1.552, 9.824], [0.0, -13.967, 9.824], [-1.929, -10.863, 9.824], [-1.929, -7.76, 9.824], [-1.929, -4.656, 9.824], [4.388, -10.863, 9.824], [4.388, -7.76, 9.824], [1.929, -4.656, 9.824], [-4.388, -7.76, 9.824], [-4.388, -4.656, 9.824], [1.929, -10.863, 9.824], [1.929, -7.76, 9.824], [0.006, -12.414, 11.044], [0.011, -9.331, 11.015], [0.0, -6.208, 11.043], [-0.012, -3.084, 11.017], [6.31, -9.312, 11.045], [3.164, -6.228, 11.76], [-3.16, -9.31, 11.747], [-3.167, -6.184, 11.765], [3.151, -12.419, 11.76], [3.165, -9.309, 11.757], [-0.003, -12.414, 12.969], [-0.031, -9.28, 12.922], [-0.003, -6.203, 12.937], [0.026, -3.129, 12.923], [6.318, -9.308, 12.974], [3.212, -4.658, 12.959], [-3.217, -7.755, 12.963], [-3.126, -4.643, 12.993], [3.158, -10.863, 12.959], [3.122, -7.77, 12.984], [1.25, -4.662, 13.084], [-5.119, -7.755, 13.049], [1.234, -13.977, 13.171], [1.214, -10.842, 13.018], [1.2, -7.761, 13.053], [-1.202, -10.864, 13.048], [-1.255, -7.748, 13.082], [-1.205, -4.648, 13.06], [-1.217, -1.569, 13.026], [5.08, -7.744, 13.168], [3.095, -6.182, 14.317], [-3.161, -9.312, 14.321], [-3.103, -6.232, 14.328], [-3.276, -3.031, 14.489], [3.272, -9.376, 14.477], [-1.428, -17.417, 15.444], [-1.816, -23.324, 15.528], [1.412, -26.005, 15.424], [-4.36, -20.361, 15.638], [1.823, -20.142, 15.53], [4.349, -23.081, 15.624], [-0.568, -14.943, 19.42], [0.436, -19.04, 19.43], [1.489, -23.19, 19.257], [-3.744, -17.999, 19.453], [-2.706, -22.144, 19.523], [4.698, -20.108, 19.228], [0.201, -12.513, 22.895], [1.254, -16.651, 22.895], [2.306, -20.79, 22.895], [-2.958, -15.617, 22.895], [-1.905, -19.755, 22.895], [-0.852, -23.894, 22.895], [-1.203, -17.341, 26.397], [-0.15, -21.479, 26.397], [0.902, -25.618, 26.397], [-4.362, -20.445, 26.397], [3.008, -18.376, 26.397], [4.061, -22.514, 26.397]]}, "work_of_adhesion_is_capped": "The calculated work to part is larger than the metal's own work of cohesion, so the work of adhesion is the latter. The work to part is the interface's, and a margin of under about 0.1 J/m² doesn't settle which would break first.", "notes_on_the_results": {"known_limit": "There is no Hubbard U, and no spin unless the metal is a magnet, so the oxide's metal ions at the cut face may be poorly described. ", "warnings": ["The first layer's atoms have moved sideways against one another by 1.1 Å in rms, so that layer has turned or rearranged under the rest of the film, and the results are for that structure. In PET-MAD this placing takes 3.02 J/m² to part, against a median of 3.02 for all 16.", "The ceramic's top, from which the height is taken, is at its highest O, and 0.33 Å above the bare face's. Of the atoms in its outer 1 Å, 7 of 7 O have risen by 0.14 to 0.33 Å.", "By PET-MAD's energies of known phases, these two would react, by 1.69 eV an atom. This is their contact before any new phase has grown."]}, "run_times": ["search of a film's placings with PET-MAD (114 atoms): 115 s on 16 vCPUs (Intel Xeon).", "r²SCAN+rVV10 relaxation of a slab, 5 runs (24 to 114 atoms): 34 to 2,421 s each on 16 vCPUs (Intel Xeon)."]}